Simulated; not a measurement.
{"formula": "Cs2UO2Cl4", "space_group": "C2/m", "property": "Seebeck coefficient against doping and temperature", "of": {"carriers": "holes"}, "method": {"name": "Boltzmann equation at a constant relaxation time, on HSE06's bands with spin–orbit coupling", "program": "The DFT code and BoltzTraP2 26.3.1", "known_error": "In our only tests with gaps over 1 eV in r²SCAN, on three oxides and TiCoSb, whose gaps reach 2.2 eV, it fell short of all 14 measured coefficients, typically by a third. Our tests had bands that were fitted to HSE06's levels at fewer k-points."}, "notes": ["Each mass is that of one parabolic band with as many holes and the same conductivity or Seebeck coefficient.", "The values without an axis are for grains of all orientations side by side. In so low a symmetry the axes are the conductivity's principal ones, which are found anew at each doping and temperature.", "While one sign of carrier conducts, the coefficient depends on how the relaxation time changes with energy, and not on its length. The second set of values has scattering in proportion to the density of states, which in doped crystals missed measurements by more, nearly always falling short, and sometimes had the wrong sign.", "Doping only moves the Fermi level in the static crystal's bands, which is crude at 10²¹ per cm³. Phonon drag and polarons are left out, and whether the crystal can be so doped or so heated isn't calculated.", "The remaining notes are on the crystal's structure and ground state.", "Where empty 5f levels set the gap, that in r²SCAN+rVV10 can be far narrower than a hybrid functional's, and we haven't tested it against measurement.", "With spin–orbit coupling a gap in r²SCAN+rVV10 is usually too narrow, so it needn't be nearer the real one than the gap without."], "caution": "Some of these results are doubtful; see the notes after them.", "values": {"net_doping_per_cm3": [1e+18, 1e+19, 1e+20, 1e+21], "seebeck_coefficient_microvolt_per_K": {"300 K": [750, 551, 352, 151], "600 K": [796, 598, 399, 200], "900 K": [831, 632, 434, 236]}, "seebeck_coefficient_with_scattering_by_density_of_states_microvolt_per_K": {"300 K": [732, 534, 336, 138], "600 K": [791, 593, 395, 198], "900 K": [830, 632, 433, 236]}, "seebeck_coefficient_by_axis_microvolt_per_K": {"best conducting": {"300 K": [747, 549, 350, 149], "600 K": [791, 593, 394, 194], "900 K": [820, 622, 423, 224]}, "second": {"300 K": [755, 557, 358, 157], "600 K": [795, 597, 398, 197], "900 K": [824, 626, 428, 228]}, "third": {"300 K": [765, 566, 368, 176], "600 K": [855, 657, 459, 266], "900 K": [923, 725, 527, 332]}}, "conductivity_over_relaxation_time_1e18_per_ohm_m_s": {"300 K": [0.0047, 0.047, 0.46, 4.2], "600 K": [0.0032, 0.032, 0.32, 2.9], "900 K": [0.0025, 0.025, 0.25, 2.3]}, "conductivity_over_relaxation_time_by_axis_1e18_per_ohm_m_s": {"best conducting": {"300 K": [0.011, 0.11, 1.1, 9.8], "600 K": [0.0073, 0.073, 0.72, 6.6], "900 K": [0.0055, 0.055, 0.54, 5.0]}, "second": {"300 K": [0.0024, 0.024, 0.24, 2.2], "600 K": [0.0017, 0.017, 0.16, 1.5], "900 K": [0.0013, 0.013, 0.13, 1.2]}, "third": {"300 K": [0.00071, 0.0071, 0.07, 0.66], "600 K": [0.00063, 0.0063, 0.063, 0.62], "900 K": [0.0007, 0.007, 0.071, 0.71]}}, "fermi_level_below_the_valence_band_top_eV": {"300 K": [-0.18, -0.12, -0.06, 0.01], "600 K": [-0.4, -0.28, -0.16, -0.03], "900 K": [-0.63, -0.45, -0.27, -0.09]}, "conductivity_mass_in_electron_masses": {"300 K": [6.0, 6.0, 6.1, 6.7], "600 K": [8.8, 8.8, 8.9, 9.7], "900 K": [11, 11, 11, 12]}, "seebeck_mass_in_electron_masses": {"300 K": [7.3, 7.3, 7.2, 6.2], "600 K": [5.2, 5.2, 5.2, 4.8], "900 K": [4.5, 4.5, 4.5, 4.3]}, "highest_power_factor_over_relaxation_time_1e10_W_per_m_K2_s": {"300 K": 10, "600 K": 12, "900 K": 13}, "doping_at_that_power_factor_per_cm3": {"300 K": 7e+20, "600 K": 1e+21, "900 K": 1e+21}, "seebeck_coefficient_at_that_power_factor_microvolt_per_K": {"300 K": 189, "600 K": 200, "900 K": 236}, "gap_of_these_bands_eV": 3.84}, "structure": {"cell": {"a": 11.818, "b": 7.581, "c": 5.805, "beta": 101.41}, "sites": [["Cs", "4i", 0.3331, 0, 0.6756], ["U", "2a", 0, 0, 0], ["O", "4i", 0.1206, 0, 0.2394], ["Cl", "8j", 0.1009, 0.2543, 0.7945]], "relaxed_in": "r²SCAN+rVV10", "starting_structure": "a measured one from the Crystallography Open Database"}, "ground_state": {"method": "r²SCAN+rVV10", "program": "dft", "energy_above_hull_meV_per_atom": 0, "magnetic_order": "none"}, "notes_on_the_results": {"notes": ["The holes are so heavy that they may hop rather than move in bands, which the calculation assumes.", "HSE06's levels were calculated at every k-point. A rough fit to them, from r²SCAN's bands, served only to choose the first of those k-points.", "The bands have a gap of 3.84 eV, against a gap of 2.31 eV in r²SCAN with spin–orbit coupling. HSE06 places f bands only roughly, so these results would be unreliable if the narrow f bands of U lay near a band edge, which this calculation doesn't tell.", "Within 0.3 eV of their top, the valence bands have maxima at Γ (one valley) and at a point near k = (0.33, 0, 0.17) (2 valleys, 0.23 eV lower). Here k is in the reciprocal axes of the conventional cell. Valleys with a barrier of under 15 meV between them count as one. Where two bands cross, the interpolation can make the crossing look like a valley.", "The sums count the calculated bands' states within 1.2 eV of the band edges, with BoltzTraP2's limit on the Fermi function's argument (fd._FD_XMAX) set to 60. For the second set, our script finds the mean squared velocity at each energy in bins of 0.005 meV, on up to eight randomly shifted k-meshes.", "BoltzTraP2 interpolated the bands from 81 k-points that symmetry leaves distinct, and misses further points near the edges by about 2 meV. As a check, the sums were repeated with those further points in the interpolation, with other random shifts. That changes the given tables of Seebeck coefficients and conductivities by 5% or less, with a coefficient's size taken as at least 86 μV/K and at most 500.", "The highest power factor is sought among the dopings of 10¹⁷ to 10²¹ per cm³ that give the coefficient the carriers' own sign, and leave the Fermi level within 0.5 eV of the gap. At 600 and 900 K it is still rising at one of those limits."]}, "run_times": {"this_property": ["r²SCAN single point, 2 runs (9 atoms): 7 s (36 k-points) and 21 s (180 k-points) on 4 vCPUs (AMD EPYC).", "r²SCAN single point with band energies, 2 runs (9 atoms, 36 k-points): 22 s (bands at 84 k-points) and 27 s (bands at 26 k-points) on 4 vCPUs.", "r²SCAN+SOC single point with band energies, 4 runs (9 atoms, 36 k-points): from 7 s (bands at 4 k-points) to 15 s (bands at 55 k-points) on 16 vCPUs, summing to 43 s.", "Gaussian-process model of a hybrid's correction to the bands, 5 runs: 1 to 2 s each on 4 vCPUs (AMD EPYC), summing to 9 s.", "HSE06+SOC single point with band energies, 6 runs (9 atoms, 30 k-points, light settings): from 7.1 min (bands at 14 k-points) to 87 min (bands at 87 k-points) on 16 vCPUs, summing to 2.4 h.", "BoltzTraP2, band interpolation and Boltzmann transport, 2 runs (9 atoms, 13 bands): 21 s (113 irreducible k-points) and 24 s (81 irreducible k-points) on 4 vCPUs (AMD EPYC).", "BoltzTraP2, band interpolation and search for valleys (9 atoms, 13 bands, 81 irreducible k-points): 3 s on 4 vCPUs (AMD EPYC).", "Together these used 39 vCPU-hours."]}}